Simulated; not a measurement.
{"molecule": "GaO(OH)", "what": "The cross section and rate for the ionisation of hydroxooxogallium by electrons, with its polarisability, in the gas", "formula": "HGaO2", "ligands": {"OH": "hydroxo"}, "about": "Each species is calculated as one molecule in vacuum, in its lowest form found. Molecules are chosen to fill series, and some have never been made.", "series": ["The ions of MO(OH), in the gas", "The ions of Ga(O)X, in the gas"], "method": {"structure": "The lowest form found of the neutral, a singlet, from starts that the learned potential OrbMol-v2 proposed. It was relaxed in ωB97X-D3(BJ), in PySCF.", "cross_section": "The binary-encounter-Bethe (BEB) model of Kim and Rudd (Phys. Rev. A 50, 3954), a formula with no fitted constant, on the binding and kinetic energies of Hartree–Fock orbitals from PySCF 2.15.1. Those are in def2-TZVP. The level with the largest share (100%) of the orbital that ωB97X-D3(BJ)'s ion lacks is moved to ωB97M-V's vertical ionisation energy, as is any that lies above that, and the others keep Hartree–Fock's energies, which are often too deep. The rates depend strongly on those levels, so they're rougher than the peak. It's the total over all the ions that a collision gives, but leaves out excitation followed by autoionisation. Orbitals of like energies are listed together. Atoms beyond Ne have that basis uncontracted, and SBKJC core potentials, after Huo and Kim (Chem. Phys. Lett. 319, 576). Ionisation from those cores is left out.", "on_G₀W₀'s_levels": "The same sum, on ωB97X-D3(BJ)'s orbitals in that basis, with their binding energies from PySCF's G₀W₀ (density-fitted, by analytic continuation), and with no level moved. Each estimates a band of the photoelectron spectrum, without spin–orbit coupling, though beyond about 20 eV a real band often breaks up into satellites. Levels that DFT puts deeper than 40 eV only keep DFT's energies, and are marked so. A level's make-up is Löwdin's, in the free atoms' orbitals.", "dipole_and_polarisability": "ωB97M-V without its VV10 term, in PySCF, with all electrons in x2c-TZVPPall and diffuse functions. The polarisability is the electronic part alone, from the dipole in small static fields."}, "checks_against_measurements": ["On 13 measured peak cross sections of main-group molecules (etchants, CO2 and halides of Si, Ga, Ge and Sn), BEB on Hartree–Fock's levels is off by a mean of 1.54 Å² (20.6%), and it misses the limits that were set beforehand (20% in values, 50% in their differences, and 85% of those with the right sign). Its mean signed error is -9.8%, and its largest is 3.71 Å². Its differences between related molecules are 38% off, and 10 of the 11 that are clearly not zero have the right sign. On those 13, BEB on G₀W₀'s levels is off by 22.7%, and misses the limits too. On 7 more (alcohols, oxides of nitrogen and C2H2), which are too few to judge, the two are off by 12.5% and 20.6%, or 16.1% and 19.5% with a rough value for SiMe4.", "The rates, and the cross sections away from the peak, aren't checked.", "On 240 measured photoelectron bands up to 20 eV, of 50 small closed-shell molecules with no metal (matched in order), G₀W₀ is off by a mean of 0.24 eV (1.6%) and at most 1.0 eV, which passes the limit of 3% that was set beforehand. On 58 measured first bands of closed shells, many with heavy atoms, G₀W₀ is off by a mean of 0.15 eV (1.3%) and at most 0.5 eV, which passes the limit of 3% that was set beforehand. Radicals' aren't checked.", "On 16 measured polarisabilities (of hydrides, halides, three metallocenes and OsO4), ωB97M-V is off by a mean of 0.31 Å³ (3.6%), which passes the limit of 6% that was set beforehand, as do its trends. It had no case like this one, so this counts as unchecked."], "vertical_ionisation_energy_eV": {"ωB97M-V": 10.09, "PBE0-D3(BJ)": 10.03, "r²SCAN-D4": 10.12, "B2GP-PLYP-D3(BJ)": 10.29, "CCSD(T)": 10.35}, "Hartree–Fock_orbitals_[binding_eV,kinetic_eV,electrons]": [[11.4, 58.3, 4, "moved to the ionisation energy"], [12.7, 56.9, 2], [15.1, 59.9, 2], [16.0, 58.2, 2], [19.6, 55.7, 2], [30.5, 199.0, 2], [33.2, 351.9, 8], [34.1, 196.9, 2], [37.4, 96.4, 2], [124.3, 166.7, 6], [180.3, 88.6, 2], [559.3, 794.6, 4]], "BEB_cross_section_Å²": {"12 eV": 0.339, "15 eV": 0.98, "20 eV": 2.2, "30 eV": 3.98, "50 eV": 5.68, "70 eV": 6.26, "100 eV": 6.38, "200 eV": 5.53, "500 eV": 3.61, "1000 eV": 2.32}, "its_peak": {"eV": 91, "Å²": 6.39}, "BEB_rate_coefficient_for_Maxwellian_electrons_m³_per_s": {"kT = 2 eV": {"value": 1.7e-16, "with_the_methods'_highest_and_lowest_ionisation_energies": [1.4e-16, 1.7e-16]}, "kT = 3 eV": {"value": 1.3e-15, "with_the_methods'_highest_and_lowest_ionisation_energies": [1.2e-15, 1.3e-15]}, "kT = 5 eV": {"value": 8.2e-15, "with_the_methods'_highest_and_lowest_ionisation_energies": [7.7e-15, 8.3e-15]}, "kT = 10 eV": {"value": 4.1e-14, "with_the_methods'_highest_and_lowest_ionisation_energies": [4e-14, 4.2e-14]}}, "on_G₀W₀'s_levels": {"G₀W₀_levels_[binding_eV,kinetic_eV,electrons,make-up]": [[10.3, 61.2, 4, "88% O 2p"], [12.1, 60.7, 2, "82% O 2p"], [13.5, 60.4, 2, "92% O 2p"], [14.6, 58.8, 2, "77% O 2p"], [18.3, 60.1, 2, "68% O 2p"], [25.6, 255.1, 2, "59% Ga 3d, 30% O 2s"], [28.0, 353.4, 8, "100% Ga 3d"], [28.7, 150.8, 2, "54% O 2s, 30% Ga 3d"], [32.3, 86.0, 2, "70% O 2s"], [106.4, 165.6, 6, "100% Ga 3p", "DFT's"], [157.3, 87.9, 2, "99% Ga 3s", "DFT's"], [523.0, 793.9, 4, "100% O 1s", "DFT's"]], "BEB_cross_section_Å²": {"12 eV": 0.267, "15 eV": 0.995, "20 eV": 2.32, "30 eV": 4.19, "50 eV": 6.07, "70 eV": 6.69, "100 eV": 6.83, "200 eV": 5.97, "500 eV": 3.92, "1000 eV": 2.52}, "its_peak": {"eV": 92, "Å²": 6.84}, "BEB_rate_coefficient_for_Maxwellian_electrons_m³_per_s": {"kT = 2 eV": 1.5e-16, "kT = 3 eV": 1.3e-15, "kT = 5 eV": 8.4e-15, "kT = 10 eV": 4.4e-14}, "agreement": "Its first level, at 10.32 eV, is 2% above ωB97M-V's vertical ionisation energy. Its peak is 7% above that on Hartree–Fock's levels, and its rate at kT = 3 eV is 2% below theirs."}, "in_ωB97M-V": {"dipole_moment_D": 4.51, "mean_polarisability_Å³": 5.24}, "atoms_in_ωB97X-D3(BJ)_Å": "Ga 0.000 0.000 0.000; O -0.433 0.623 -1.456; O 0.434 -0.751 1.515; H 0.797 -0.168 2.188", "run_times": ["ωB97X-D3(BJ) relaxations of a neutral species, with its vibrations, and its single points in four functionals and with spin–orbit coupling, and its ions at that structure, its Hartree–Fock orbitals and its dipole in small fields, in PySCF (4 atoms): 98 s on 4 vCPUs (AMD EPYC).", "ωB97X-D3(BJ) single points of a neutral and its cation, with the neutral's Hartree–Fock orbitals and G0W0 levels, in PySCF (4 atoms): 26 s on 4 vCPUs (AMD EPYC)."]}